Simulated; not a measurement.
{"series": "Defects on N's site in GaN, at a charge of +1, as scatterers of heat", "what_changes": "the guest", "about": "These values are gathered from the members' own records, and the series may have further members that aren't given here. A pair of members is compared in the methods that have both. The methods disagree on it if two put it in opposite orders, each by more than any stated margin, and it's otherwise too close to tell if one is within that margin. Signs are counted likewise. A percentage is null where the mean size is within the margin. Agreement between methods doesn't show that they're right.", "quantities": [{"quantity": "the thermal resistivity that 1e20 defects per cm³ add at 300 K, in m K/kW", "methods_and_checks": ["Each value is from VASP's force constants in that method, our T-matrix for one defect, and phono3py's Boltzmann equation, with our own sum over the three lowest branches. HSE06 and PBEsol take part of their force constants from r²SCAN, so the three aren't independent. Scattering by free carriers is left out, and for dopants that give them the measured added resistivity is typically four times r²SCAN's. For other impurities r²SCAN's is typically off by a factor of 1.6, either way. Both missed our pass mark of 1.5. Defects nearly always lower the conductivity, so the tally of signs says little here."], "members": [{"member": "a vacancy", "r²SCAN": 6.82, "HSE06": 6.19, "PBEsol": 6.82}, {"member": "O", "r²SCAN": 0.957, "HSE06": 0.998, "PBEsol": 1.02}, {"member": "S", "r²SCAN": 2.12, "HSE06": 2.09, "PBEsol": 2.29}, {"member": "As", "note": "It's rough in r²SCAN and HSE06, for a reason that its own record gives.", "r²SCAN": 7.33, "HSE06": 8.96}, {"member": "Se", "r²SCAN": 4.16, "HSE06": 4.07, "PBEsol": 4.39}], "agreement": {"all methods": {"on_each_member's_sign": {"agree": 5, "disagree": 0}, "on_each_pair's_order": {"agree": 10, "disagree": 0}}, "HSE06 against r²SCAN": {"on_each_member's_sign": {"agree": 5, "disagree": 0}, "on_each_pair's_order": {"agree": 10, "disagree": 0}, "mean_difference": 0.184, "mean_absolute_difference_as_percent_of_the_mean_size": 11.3, "mean_absolute_difference_in_changes_between_members_as_percent_of_their_mean_size": 26.7}, "PBEsol against r²SCAN": {"on_each_member's_sign": {"agree": 4, "disagree": 0}, "on_each_pair's_order": {"agree": 6, "disagree": 0}, "mean_difference": 0.116, "mean_absolute_difference_as_percent_of_the_mean_size": 3.3, "mean_absolute_difference_in_changes_between_members_as_percent_of_their_mean_size": 4.1}}}, {"quantity": "the fall in the conductivity, as a mean over directions, at 300 K with 1e20 defects per cm³, in per cent", "methods_and_checks": ["Each value is from VASP's force constants in that method, our T-matrix for one defect, and phono3py's Boltzmann equation, with our own sum over the three lowest branches. HSE06 and PBEsol take part of their force constants from r²SCAN, so the three aren't independent. Scattering by free carriers is left out, and for dopants that give them the measured added resistivity is typically four times r²SCAN's. For other impurities r²SCAN's is typically off by a factor of 1.6, either way. Both missed our pass mark of 1.5. Defects nearly always lower the conductivity, so the tally of signs says little here."], "members": [{"member": "a vacancy", "r²SCAN": 61.7, "HSE06": 59.2, "PBEsol": 60.1}, {"member": "O", "r²SCAN": 18.4, "HSE06": 19.0, "PBEsol": 18.3}, {"member": "S", "r²SCAN": 33.4, "HSE06": 32.9, "PBEsol": 33.6}, {"member": "As", "note": "It's rough in r²SCAN and HSE06, for a reason that its own record gives.", "r²SCAN": 63.4, "HSE06": 67.7}, {"member": "Se", "r²SCAN": 49.6, "HSE06": 48.8, "PBEsol": 49.2}], "agreement": {"margin": 1.0, "all methods": {"on_each_member's_sign": {"agree": 5, "disagree": 0}, "on_each_pair's_order": {"agree": 10, "disagree": 0}}, "HSE06 against r²SCAN": {"on_each_member's_sign": {"agree": 5, "disagree": 0}, "on_each_pair's_order": {"agree": 10, "disagree": 0}, "mean_difference": 0.22, "mean_absolute_difference_as_percent_of_the_mean_size": 3.8, "mean_absolute_difference_in_changes_between_members_as_percent_of_their_mean_size": 12.7}, "PBEsol against r²SCAN": {"on_each_member's_sign": {"agree": 4, "disagree": 0}, "on_each_pair's_order": {"agree": 6, "disagree": 0}, "mean_difference": -0.475, "mean_absolute_difference_as_percent_of_the_mean_size": 1.4, "mean_absolute_difference_in_changes_between_members_as_percent_of_their_mean_size": 3.9}}}, {"quantity": "the guest's mean stiffness against being moved alone, as a change in per cent from that of the atom that it replaces", "methods_and_checks": ["Each value is from VASP's force constants in that method, our T-matrix for one defect, and phono3py's Boltzmann equation, with our own sum over the three lowest branches. HSE06 and PBEsol take part of their force constants from r²SCAN, so the three aren't independent. Scattering by free carriers is left out, and for dopants that give them the measured added resistivity is typically four times r²SCAN's. For other impurities r²SCAN's is typically off by a factor of 1.6, either way. Both missed our pass mark of 1.5."], "members": [{"member": "O", "r²SCAN": -43.0, "HSE06": -43.0, "PBEsol": -43.0}, {"member": "S", "r²SCAN": -15.0, "HSE06": -16.0, "PBEsol": -15.0}, {"member": "As", "note": "It's rough in r²SCAN and HSE06, for a reason that its own record gives.", "r²SCAN": -8.0, "HSE06": -13.0}, {"member": "Se", "r²SCAN": -9.0, "HSE06": -9.0, "PBEsol": -9.0}], "agreement": {"margin": 2.0, "all methods": {"on_each_member's_sign": {"agree": 4, "disagree": 0}, "on_each_pair's_order": {"agree": 5, "disagree": 0, "too_close_to_tell": 1}}, "HSE06 against r²SCAN": {"on_each_member's_sign": {"agree": 4, "disagree": 0}, "on_each_pair's_order": {"agree": 5, "disagree": 0, "too_close_to_tell": 1}, "mean_difference": -1.5, "mean_absolute_difference_as_percent_of_the_mean_size": 8.0, "mean_absolute_difference_in_changes_between_members_as_percent_of_their_mean_size": 14.4}, "PBEsol against r²SCAN": {"on_each_member's_sign": {"agree": 3, "disagree": 0}, "on_each_pair's_order": {"agree": 3, "disagree": 0}, "mean_difference": 0.0, "mean_absolute_difference_as_percent_of_the_mean_size": 0.0, "mean_absolute_difference_in_changes_between_members_as_percent_of_their_mean_size": 0.0}}}]}